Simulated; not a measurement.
{"formula": "Li4GeSiO6", "space_group": "C2", "property": "orbital make-up of the electronic states", "method": {"name": "r²SCAN, with Löwdin's projections of the states", "program": "our DFT code", "known_error": "In our tests on 61 crystals, our DFT code and VASP agreed within 0.05 eV on a centre and 1 point on a share nine times in ten, but another choice of orbitals often changes a share by 10 to 60% of itself, and typically moves a centre by 0.1 eV, or by 0.3 for an early metal's d and 0.7 for a metal's p."}, "notes": ["Our DFT code projects the states on free atoms' orbitals, made orthogonal by Löwdin's method, and our own script averages over energy, so counts and shares are approximate.", "A shell's centre is the mean energy of the middle 80% of its filled states, over all its element's atoms, and its marks are the means around their 10% and 90% points. Its count includes its share of the bonds, so a formally empty shell has one too.", "What a shell has below the lowest energy that is counted, as in the 2s bands of N, O and F, is left out, so its count can be short.", "Energies are from the valence-band top, and states are counted down to −12 eV, or −17 for Ge 4s. A shell may have gaps between its marks, so its centre is a mean and needn't be a level. Weight in a distant band can pull a mark far out, and the centre too.", "The shares of the highest filled and the lowest empty state are means over any states that are degenerate with them. Those within 0.3 eV can differ, since a flatter band nearby can outweigh that state.", "The remaining notes are on the crystal's structure and ground state.", "The gap in r²SCAN is typically 20 to 30% too narrow, by our tests."], "caution": "Some of these results are doubtful; see the notes after them.", "values": {"filled_shells": {"Ge 4s": {"electrons_per_atom": 0.6, "centre_eV": -7.17, "lower_mark_eV": -8.0, "upper_mark_eV": -5.2}, "Ge 4p": {"electrons_per_atom": 1.0, "centre_eV": -4.3, "lower_mark_eV": -5.5, "upper_mark_eV": -2.0}, "Si 3p": {"electrons_per_atom": 0.9, "centre_eV": -4.35, "lower_mark_eV": -5.5, "upper_mark_eV": -2.5}, "O 2p": {"electrons_per_atom": 5.2, "centre_eV": -2.27, "lower_mark_eV": -5.5, "upper_mark_eV": -0.4}}, "shares_within_0.3_eV_of_the_valence_band_top_percent": {"O 2p": 98, "the rest": 2}, "shares_within_0.3_eV_of_the_conduction_band_bottom_percent": {"Ge 4s": 27, "O 2p": 21, "the rest": 52}, "shares_of_the_highest_filled_state_percent": {"O 2p": 99, "the rest": 1}, "shares_of_the_lowest_empty_state_percent": {"Ge 4s": 24, "O 2p": 17, "the rest": 59}}, "structure": {"cell": {"a": 4.838, "b": 8.37, "c": 4.983, "beta": 109.18}, "sites": [["Li", "2a", 0, 0, 0], ["Li", "2a", 0, 0.3201, 0], ["Li", "2a", 0, 0.6677, 0], ["Li", "2b", 0, 0.1609, 0.5], ["Ge", "2b", 0, 0.4939, 0.5], ["Si", "2b", 0, 0.8287, 0.5], ["O", "4c", 0.2089, 0.668, 0.7189], ["O", "4c", 0.2338, 0.8395, 0.2844], ["O", "4c", 0.2451, 0.9754, 0.7176]], "relaxed_in": "r²SCAN", "starting_structure": "a calculated one from the Open Quantum Materials Database"}, "ground_state": {"method": "r²SCAN", "program": "our DFT code", "energy_above_hull_meV_per_atom": 43, "magnetic_order": "none"}, "notes_on_the_results": {"notes": ["The rest of the states lies in shells that aren't named, such as most elements' outer s, or in no orbital, as between the atoms. At the conduction-band bottom it is so large that the named shells are a poor description. Most metals' empty p shells aren't projected on, so their neighbours' counts and shares take in part of that weight."]}, "run_times": {"this_property": ["Our DFT code, r²SCAN single point with density of states (12 atoms, 6×6×6 k-mesh, 2,352-point k-mesh for the density of states): 33 s on 16 vCPUs (Intel Xeon)."]}}